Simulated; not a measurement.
{"formula": "Nb5Pd4P4", "space_group": "I4/m", "property": "relaxed structure and formation energy", "method": {"name": "r²SCAN", "program": "dft", "known_error": "On compounds other than oxides and halides in our tests, it missed measured formation enthalpies by 0.06 eV per atom and volumes by 1.6% on average. Its competing phases and elements may have used any of our builds. Put on one zero, their energies agreed within 0.13 meV per atom in nine of ten, but about one magnetic run in fifty ended in another state."}, "notes": ["A learned potential took the relaxation's first steps, and DFT finished it. No distortion of lower symmetry was looked for, except any that an order of spins or orbitals brings, so the crystal may be unstable against one.", "The hull is built from a list of measured and predicted phases of these elements, in the same method. Most of those were relaxed by a learned potential and then loosely by DFT, which in a few left the potential's cell as it was.", "In our tests the cohesive energies of 22 transition metals missed by 0.4 eV per atom on average, and a compound carries its elements' errors in proportion.", "The states at the Fermi level are averaged over about 0.1 eV.", "A label such as Nb1 counts that element's sites, in the structure's order.", "The formation energy is relative to bcc Nb, fcc Pd (ferromagnetic in r²SCAN, unlike the real metal; the moments lower that metal by about 10 meV per Pd atom) and black P (measured enthalpies usually start from red P or else from white P, which lies higher).", "Our list of phases has no other structure of this formula, so none was compared."], "values": {"formation_energy_eV_per_atom": -0.819, "energy_above_hull_meV_per_atom": 18, "cohesive_energy_eV_per_atom": 5.6, "band_gap_eV": 0.0, "states_at_fermi_level_per_eV_per_atom": 0.41, "unenhanced_sommerfeld_coefficient_mJ_per_K2_per_mol_of_atoms": 0.97, "density_g_per_cm3": 8.62, "volume_Å3_per_atom": 15.02, "magnetic_order": "none", "dimensions_of_bonding": 3, "is_polar": false, "nearest_neighbours_Å": {"Pd–P": 2.36, "Nb–P": 2.58}, "neighbours": {"Nb1": "4 P at 2.60 Å and 8 Nb at 2.95 Å", "Nb2": "5 P (2 at 2.58, 2 at 2.68 and 1 at 2.97 Å), 4 Pd (3 at 2.89 and 1 at 3.05 Å) and 6 Nb (2 at 2.95, 2 at 3.29 and 2 at 3.46 Å)", "Pd": "3 P (2 at 2.36 and 1 at 2.47 Å), 4 Pd at 2.85 Å and 4 Nb (3 at 2.89 and 1 at 3.05 Å)", "P": "3 Pd (2 at 2.36 and 1 at 2.47 Å) and 6 Nb at 2.58 to 2.97 Å"}, "lowest_mixture_of_other_formulas": [{"formula": "NbP", "space_group": "I4_1md", "share_of_atoms": 0.59, "formation_energy_eV_per_atom": -1.107, "structure_is_from": "the Materials Project"}, {"formula": "NbPd3", "space_group": "Pmmn", "share_of_atoms": 0.359, "formation_energy_eV_per_atom": -0.442, "structure_is_from": "the Materials Project"}, {"formula": "Pd3P", "space_group": "Pnma", "share_of_atoms": 0.051, "formation_energy_eV_per_atom": -0.509, "structure_is_from": "the Materials Project"}], "energy_above_that_mixture_meV_per_atom": 18}, "measured": ["Measured at 295 K: a = 10.306 Å and c = 3.637 Å (Wang et al., Inorganic Chemistry, 2000; COD 6000047). The relaxed volume is 1.1% larger. In the measured cell, the relaxed fractional coordinates put every atom within 0.03 Å of its measured place.", "Measured: volume 14.86 Å³/atom (295 K, diffraction)."], "structure": {"cell": {"a": 10.383, "c": 3.623}, "sites": [["Nb", "2a", 0, 0, 0], ["Nb", "8h", 0.3125, 0.3778, 0], ["Pd", "8h", 0.1155, 0.5955, 0], ["P", "8h", 0.0594, 0.2437, 0]], "relaxed_in": "r²SCAN", "before_relaxation": {"source": "a measured one from the Crystallography Open Database", "space_group": "I4/m", "cell": {"a": 10.306, "c": 3.637}, "sites": [["Nb", "2a", 0, 0, 0], ["Nb", "8h", 0.3104, 0.3772, 0], ["Pd", "8h", 0.1138, 0.5946, 0], ["P", "8h", 0.0608, 0.2434, 0]]}}, "notes_on_the_results": {"notes": ["Through its 4 P, Nb1 shares edges with 8 Nb, and corners with 4 Nb (Nb–P–Nb 132°) and 12 Pd. Through its 5 P, Nb2 shares edges with 8 Nb and 4 Pd, and corners with 9 Nb (Nb–P–Nb 132 to 137°) and 7 Pd. Through its 3 P, Pd shares edges with 4 Nb, and corners with 10 Nb and 6 Pd (Pd–P–Pd 72 to 100°).", "The relaxed crystal is itself among the listed phases, one from the Materials Project, and the Materials Project or the COD lists a sample in its space group.", "No lower state came from starting with parallel or opposed spins."]}, "run_times": {"relaxation_and_ground_state": ["r²SCAN single point, 6 runs (13 atoms): from 9 s (160 k-points, light settings) to 16 s (160 k-points, spin-polarised, light settings) on 4 vCPUs (AMD EPYC), summing to 79 s.", "r²SCAN single point, 6 runs: from 9 s (13 atoms, 160 k-points, spin-polarised, light settings) to 32 s (26 atoms, 96 k-points, spin-polarised, light settings) on 16 vCPUs (AMD EPYC), summing to 1.7 min.", "r²SCAN relaxation (13 atoms, 180 k-points, 4 steps): 8 s on 16 vCPUs (AMD EPYC).", "r²SCAN single point with band energies (13 atoms, 324 k-points, bands at 195 k-points): 16 s on 16 vCPUs (AMD EPYC).", "Together these used 39 vCPU-minutes."]}}